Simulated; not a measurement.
{"formula": "CaY2S4", "space_group": "Pnma", "property": "surface energy and band edges", "of": {"face": "(0 0 1)", "termination": "S, with Y at 0.78 Å beneath it as cut"}, "method": {"name": "r²SCAN on a slab, with HSE06 for the band edges that are marked so", "program": "dft", "known_error": "In our tests on ten faces, ionisation energies were on average 0.4 eV off in HSE06 and 0.8 in r²SCAN, and up to 1.1 and 1.7 too low (MgO), and seven faces' affinities 0.3 and 0.4 eV off on average, and up to 0.9 and 1.2; the surface energy is untested."}, "notes": ["The cut isn't flat, but goes round some atoms.", "The cut breaks 7.9 Ca–S (3.04 Å) and 3.9 Y–S (2.78 Å) bonds per nm², for the two new faces together.", "The slab is bare and stoichiometric. A learned potential (PET-OMat) chose its cut and starting positions, from which r²SCAN relaxed it, with its middle held. A reconstruction may have been missed.", "The remaining notes are on the crystal's structure and ground state.", "The gap in r²SCAN is typically 20 to 30% too narrow, by our tests."], "caution": "The crystal's structure or ground state is in some doubt; see the notes after the results.", "structure": {"cell": {"a": 12.997, "b": 3.898, "c": 13.133}, "sites": [["Ca", "4c", 0.1298, 0.25, 0.0819], ["Y", "4c", 0.3541, 0.25, 0.2967], ["Y", "4c", 0.3917, 0.25, 0.9168], ["S", "4c", 0.0288, 0.25, 0.8824], ["S", "4c", 0.2442, 0.25, 0.4744], ["S", "4c", 0.2821, 0.25, 0.737], ["S", "4c", 0.4672, 0.25, 0.1173]], "relaxed_in": "r²SCAN", "starting_structure": "a calculated one from the Materials Project", "slab": {"atoms": 56, "thickness_A": 26.3, "surface_cell": {"a": 3.9, "b": 13.0, "gamma": 90.0}}}, "values": {"surface_energy_J_per_m2": 0.5, "ionisation_energy_eV": 5.95, "electron_affinity_eV": 4.03, "ionisation_energy_hse06_eV": 6.31, "electron_affinity_hse06_eV": 3.85, "gap_at_face_eV": 1.93, "tensile_surface_stress_averaged_over_directions_N_per_m": 0.2, "outer_atoms_move_out_from_slab_middle_A": {"S": -0.04}}, "ground_state": {"method": "r²SCAN", "program": "dft", "energy_above_hull_meV_per_atom": 0, "magnetic_order": "none"}, "notes_on_the_results": {"notes": ["The remaining notes are on the crystal's structure and ground state.", "Learned potentials relaxed some other structures of this formula and put them higher, and DFT didn't calculate them, so one may still be lower."]}, "run_times": {"this_property": ["The learned potential PET-OMat, first guess at the structure, which DFT may not use (28 atoms): 10 s on 4 vCPUs (AMD EPYC).", "The learned potential PET-OMat, screening and relaxations of candidate slabs, 4 runs: from 44 s (at most 128 atoms, 1 face) to 4.9 min (at most 128 atoms, 12 faces) on 16 vCPUs, summing to 10 min.", "r²SCAN relaxation in a fixed cell (28 atoms, 10 k-points, cell with vacuum, 4 steps): 16 s on 16 vCPUs (AMD EPYC).", "r²SCAN single point, 2 runs (28 atoms): 32 s (12 k-points, cell with vacuum) and 39 s (24 k-points) on 4 vCPUs.", "r²SCAN relaxation in a fixed cell, 4 runs (cell with vacuum): from 21 s (56 atoms, 10 k-points, 7 steps) to 2.9 min (56 atoms, 10 k-points, 6 steps) on 16 vCPUs, summing to 4.2 min.", "r²SCAN single point, 4 runs (12 k-points, cell with vacuum): from 15 s (28 atoms) to 34 s (56 atoms) on 16 vCPUs, summing to 93 s.", "r²SCAN single point, 4 runs (28 atoms): from 13 s (4 k-points, cell with vacuum) to 27 s (36 k-points) on 4 vCPUs (AMD EPYC), summing to 80 s.", "r²SCAN single point with band energies, 2 runs (56 atoms, 12 k-points, bands at 21 k-points, cell with vacuum): 42 to 85 s each on 16 vCPUs.", "r²SCAN single point with band energies, 2 runs (28 atoms, bands at 1 k-point): 14 s (12 k-points) and 17 s (24 k-points) on 4 vCPUs (AMD EPYC).", "HSE06 single point (28 atoms, 24 k-points): 29 s on 32 vCPUs (AMD EPYC).", "HSE06 single point, 2 runs (28 atoms, 4 k-points, cell with vacuum): 22 to 43 s each on 16 vCPUs.", "Together these used 5.7 vCPU-hours.", "These runs were for 3 cuts of its faces together."]}}